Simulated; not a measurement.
{"formula": "Ga4Te3", "space_group": "Pnnm", "property": "relaxed structure and formation energy", "method": {"name": "r²SCAN+rVV10", "program": "dft", "known_error": "On compounds with a large volume per atom in our tests, it missed measured formation enthalpies by 0.06 eV per atom and volumes by 1.7% on average. Its competing phases and elements may have used one too. Put on one zero, their energies agreed within 0.13 meV per atom in nine of ten, but about one magnetic run in fifty ended in another state."}, "notes": ["A learned potential took the relaxation's first steps, and DFT finished it. No distortion of lower symmetry was looked for, except any that an order of spins or orbitals brings, so the crystal may be unstable against one.", "The values with spin–orbit coupling rest on a further run, with no atom moved. All the others leave it out.", "The hull is built from a list of measured and predicted phases of these elements, in the same method. Most of those were relaxed by a learned potential and then loosely by DFT, which in a few left the potential's cell as it was.", "A label such as Ga1 counts that element's sites, in the structure's order.", "The formation energy is relative to α-Ga and trigonal Te.", "Our list of phases has no other structure of this formula, so none was compared."], "caution": "Some of these results are doubtful; see the notes after them.", "structure": {"cell": {"a": 11.949, "b": 14.713, "c": 4.203}, "sites": [["Ga", "4g", 0.0338, 0.1909, 0], ["Ga", "4g", 0.112, 0.4331, 0], ["Ga", "4g", 0.1454, 0.0508, 0], ["Ga", "4g", 0.1428, 0.7193, 0], ["Te", "4g", 0.3564, 0.4383, 0], ["Te", "4g", 0.3623, 0.1027, 0], ["Te", "4g", 0.3535, 0.7794, 0]], "relaxed_in": "r²SCAN+rVV10", "before_relaxation": {"source": "a guess, made by putting other elements into another crystal's structure, and relaxing or resizing it with learned potentials", "space_group": "Pnnm", "cell": {"a": 12.09, "b": 14.981, "c": 4.194}, "sites": [["Ga", "4g", 0.0342, 0.1927, 0], ["Ga", "4g", 0.1094, 0.4415, 0], ["Ga", "4g", 0.1427, 0.0547, 0], ["Ga", "4g", 0.1452, 0.7252, 0], ["Te", "4g", 0.3548, 0.4438, 0], ["Te", "4g", 0.3568, 0.1091, 0], ["Te", "4g", 0.3565, 0.7822, 0]]}}, "values": {"formation_energy_eV_per_atom": -0.272, "energy_above_hull_meV_per_atom": 85, "cohesive_energy_eV_per_atom": 3.08, "band_gap_eV": 0.4, "gap_is_direct": true, "least_direct_gap_eV": 0.4, "density_g_per_cm3": 5.95, "volume_Å3_per_atom": 26.39, "magnetic_order": "none", "formation_energy_with_spin_orbit_eV_per_atom": -0.266, "band_gap_with_spin_orbit_eV": 0.37, "least_direct_gap_with_spin_orbit_eV": 0.37, "dimensions_of_bonding": 3, "is_polar": false, "nearest_neighbours_Å": {"Ga–Ga": 2.46, "Ga–Te": 2.67}, "neighbours": {"Ga1": "2 Ga at 2.46 and 2.49 Å (155° apart) and 2 Te at 2.81 Å [2 more Te at 3.54 Å]", "Ga2": "5 Te (1 at 2.92, 2 at 3.11 and 2 at 3.28 Å) and 1 Ga at 3.32 Å [2 more Te at 3.69 Å]", "Ga3 and Ga4": "1 Ga at 2.46 to 2.49 Å and 3 Te at 2.67 to 2.71 Å [GaTe₃, with angles of 101, 103 and 104°]", "Te1": "3 Ga (2 at 2.68 and 1 at 2.92 Å)", "Te2": "5 Ga (1 at 2.70, 2 at 2.71 and 2 at 3.28 Å)", "Te3": "5 Ga (1 at 2.67, 2 at 2.81 and 2 at 3.11 Å)"}, "lowest_mixture_of_other_formulas": [{"formula": "GaTe", "space_group": "C2/m", "share_of_atoms": 0.857, "formation_energy_eV_per_atom": -0.416, "structure_is_from": "the Materials Project"}, {"formula": "Ga", "share_of_atoms": 0.143}], "energy_above_that_mixture_meV_per_atom": 85}, "notes_on_the_results": {"notes": ["With a gap as narrow as this crystal's, r²SCAN+rVV10 can put the wrong valley lowest, as it does in Ge.", "Through its 2 to 5 Te, each Ga shares edges with 1 to 6 Ga, and corners with 4 to 10 Ga (Ga–Te–Ga 97 to 169°).", "No moments survive from a start with parallel spins.", "The band gap is direct, at Γ.", "Spin–orbit coupling changes the gap by at most a third, and on average narrows the direct gaps by under a third of the least one, so the bands are taken not to be inverted by it. Its band edges weren't searched for again with spin–orbit coupling, so its gap with that may be too wide.", "In r²SCAN+rVV10, a gap as narrow as this crystal's is often half the real one, or less."]}, "run_times": {"relaxation_and_ground_state": ["The learned potential PET-MAD, first guess at the structure, which DFT may not use (28 atoms): 17 s on 4 vCPUs (AMD EPYC).", "r²SCAN+rVV10 single point, 2 runs (28 atoms, spin-polarised): 16 s (20 k-points, light settings) and 23 s (12 k-points) on 16 vCPUs (AMD EPYC).", "r²SCAN+rVV10 single point, 2 runs (28 atoms, 20 k-points): 20 s (light settings) and 35 s on 4 vCPUs (AMD EPYC).", "r²SCAN+rVV10 relaxation, 2 runs (28 atoms): 43 s (24 k-points, 9 steps) and 71 s (60 k-points, 6 steps) on 16 vCPUs.", "r²SCAN+rVV10 single point with band energies, 3 runs (28 atoms, 40 k-points): from 18 s (bands at 7 k-points) to 50 s (bands at 70 k-points) on 16 vCPUs (AMD EPYC), summing to 89 s.", "r²SCAN+rVV10+SOC single point with band energies (28 atoms, 20 k-points, bands at 14 k-points): 53 s on 16 vCPUs (AMD EPYC).", "Together these used 83 vCPU-minutes."]}}